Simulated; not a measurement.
{"formula": "RbLiPbO2", "space_group": "C2/m", "property": "orbital make-up of the electronic states", "method": {"name": "r²SCAN+rVV10, with Löwdin's projections of the states", "program": "our DFT code", "known_error": "In our tests on 61 crystals, our DFT code and VASP agreed within 0.05 eV on a centre and 1 point on a share nine times in ten, but another choice of orbitals often changes a share by 10 to 60% of itself, and typically moves a centre by 0.1 eV, or by 0.3 for an early metal's d and 0.7 for a metal's p."}, "notes": ["Our DFT code projects the states on free atoms' orbitals, made orthogonal by Löwdin's method, and our own script averages over energy, so counts and shares are approximate.", "A shell's centre is the mean energy of the middle 80% of its filled states, over all its element's atoms, and its marks are the means around their 10% and 90% points. Its count includes its share of the bonds, so a formally empty shell has one too.", "What a shell has below the lowest energy that is counted, as in the 2s bands of N, O and F, is left out, so its count can be short.", "Energies are from the valence-band top, and states are counted down to −12 eV, or −17 for Rb 4p and Pb 6s. A shell may have gaps between its marks, so its centre is a mean and needn't be a level. Weight in a distant band can pull a mark far out, and the centre too.", "The shares of the highest filled and the lowest empty state are means over any states that are degenerate with them. Those within 0.3 eV can differ, since a flatter band nearby can outweigh that state.", "The rest of the states lies in shells that aren't named, such as most elements' outer s, or in no orbital, as between the atoms. Most metals' empty p shells aren't projected on, so their neighbours' counts and shares take in part of that weight.", "These states are calculated without spin–orbit coupling, which would split Pb 6p and Rb 4p.", "The remaining notes are on the crystal's structure and ground state.", "The gap in r²SCAN+rVV10 is typically 20 to 30% too narrow, by our tests."], "structure": {"cell": {"a": 14.481, "b": 3.511, "c": 7.549, "beta": 95.33}, "sites": [["Rb", "4i", 0.1705, 0, 0.3035], ["Li", "4i", 0.2068, 0, 0.9267], ["Pb", "4i", 0.4258, 0, 0.2458], ["O", "4i", 0.1594, 0, 0.6733], ["O", "4i", 0.3359, 0, 0.0045]], "relaxed_in": "r²SCAN+rVV10", "starting_structure": "a calculated one from the Alexandria database"}, "values": {"filled_shells": {"Rb 4p": {"electrons_per_atom": 5.9, "centre_eV": -10.12, "lower_mark_eV": -10.6, "upper_mark_eV": -9.8}, "Pb 6s": {"electrons_per_atom": 1.6, "centre_eV": -6.1, "lower_mark_eV": -6.8, "upper_mark_eV": -0.7}, "Pb 6p": {"electrons_per_atom": 1.4, "centre_eV": -1.95, "lower_mark_eV": -3.7, "upper_mark_eV": -0.4}, "O 2p": {"electrons_per_atom": 5.2, "centre_eV": -1.43, "lower_mark_eV": -3.5, "upper_mark_eV": -0.4}}, "shares_within_0.3_eV_of_the_valence_band_top_percent": {"O 2p": 74, "Pb 6p": 11, "Pb 6s": 10, "the rest": 4}, "shares_within_0.3_eV_of_the_conduction_band_bottom_percent": {"Pb 6p": 60, "O 2p": 22, "Pb 6s": 1, "the rest": 16}, "shares_of_the_highest_filled_state_percent": {"O 2p": 76, "Pb 6s": 10, "Pb 6p": 10, "the rest": 3}, "shares_of_the_lowest_empty_state_percent": {"Pb 6p": 67, "O 2p": 19, "the rest": 14}}, "ground_state": {"method": "r²SCAN+rVV10", "program": "our DFT code", "energy_above_hull_meV_per_atom": 26, "magnetic_order": "none"}, "notes_on_the_results": {"notes": ["The highest energy at which Rb 4p holds most of the states is −9.65 eV, and the next band begins 2.75 eV above that."]}, "run_times": {"this_property": ["Our DFT code, r²SCAN+rVV10 single point with density of states (10 atoms, 256 k-points, 2,048-point k-mesh for the density of states): 89 s on 16 vCPUs (Intel Xeon)."]}}